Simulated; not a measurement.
{"formula": "CaZnSn", "space_group": "Pnma", "property": "band gap", "method": {"name": "HSE06, without phonons or spin–orbit coupling", "program": "dft", "known_error": "In our tests HSE06 closed several narrow gaps, of up to 0.3 eV, and an optical one of 0.75 eV. A zero can also be false where the real crystal has a lower symmetry."}, "caution": "The crystal's structure or ground state is in some doubt; see the notes after the results.", "values": {"band_gap_eV": 0.0, "band_gap_with_spin_orbit_eV": null}, "structure": {"cell": {"a": 7.678, "b": 4.647, "c": 7.988}, "sites": [["Ca", "4c", 0.0017, 0.25, 0.2101], ["Zn", "4c", 0.3256, 0.25, 0.9166], ["Sn", "4c", 0.2142, 0.25, 0.5908]], "relaxed_in": "r²SCAN", "starting_structure": "a calculated one from the Open Quantum Materials Database"}, "ground_state": {"method": "r²SCAN", "program": "dft", "energy_above_hull_meV_per_atom": 23, "band_gap_eV": 0.0, "band_gap_with_spin_orbit_eV": 0.0, "magnetic_order": "none"}, "notes_on_the_results": {"notes": ["HSE06 with spin–orbit coupling wasn't run, since so plain a metal would have no gap with it either.", "The remaining notes are on the crystal's structure and ground state.", "The crystal lies 23 meV per atom above another structure of this formula, a measured one (COD 1527393) in space group P6_3mc."]}, "run_times": {"this_property": ["HSE06 single point with band energies (12 atoms, 54 k-points, bands at 6 k-points): 50 s on 16 vCPUs (Intel Xeon)."]}}